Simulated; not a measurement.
{"formula": "CaCoF5", "space_group": "C2/c", "property": "lattice thermal conductivity", "of": {"temperature_K": 600}, "method": {"name": "the phonons' Boltzmann equation with three-phonon, four-phonon and isotope scattering but none by spins, and wave-like tunnelling between branches, on forces from r²SCAN+U", "program": "The DFT code, phono3py 4.13 and FourPhonon 1.3, with our own scripts for the force constants", "known_error": "In our tests near 300 K, some in PBEsol, crystals that were too anharmonic for this method or had imaginary modes came out at 0.3 to 4 times the measured value."}, "notes": ["The crystal is taken as perfectly ordered, and any mixing of its elements on one kind of site, as in a solid solution, would usually lower the conductivity, and greatly if their masses differ widely.", "An element's sites are numbered in the order in which the structure lists them.", "Wavevectors q are in the reciprocal axes of the conventional cell.", "The remaining notes are on the crystal's structure and ground state.", "In our tests on five chlorides and bromides, the gap in r²SCAN with a U was up to 1.5 eV too narrow. We have tested no fluoride, whose gap may be several eV too narrow.", "r²SCAN+U can choose the wrong magnetic order, or give one to a crystal that really has none."], "caution": "Some of these results are doubtful; see the notes after them.", "structure": {"cell": {"a": 8.965, "b": 6.466, "c": 7.583, "beta": 115.08}, "sites": [["Ca", "4e", 0, 0.4538, 0.25], ["Co", "4a", 0, 0, 0], ["F", "4e", 0, 0.0823, 0.25], ["F", "8f", 0.0125, 0.2984, 0.9704], ["F", "8f", 0.2244, 0.0206, 0.6161]], "relaxed_in": "r²SCAN+U (U = 2.3 eV on Co)", "starting_structure": "a calculated one from the Materials Project"}, "values": {"conductivity_W_per_m_K": null}, "ground_state": {"method": "r²SCAN+U", "program": "dft", "energy_above_hull_meV_per_atom": 0, "magnetic_order": "antiferromagnetic"}, "notes_on_the_results": {"notes": ["The conductivity isn't settled, since at 600 K the calculated widths of its phonons are on average 21.3% of their frequencies, counting none as over 100%, and we trust this perturbation theory only up to 8%. Without four-phonon scattering, whose calculated rates are unsure once they are so high, the mean width would be 8.7%. The fitted force constants give no imaginary phonon.", "The solution itself came to 1.22 W/(m K), as a mean over directions. That and the figures below may be far off, and count as no values. In our tests, crystals that were too anharmonic mostly came out at 0.4 to 0.9 times their measured conductivities, but CuI at 4 times. The force constants were fitted to the forces in 50 randomly displaced supercells, with Born charges found by perturbation theory with PBEsol+U, on the crystal as relaxed in that, with a U of 3.32 eV on Co.", "By direction, the solution came to 1.34 W/(m K) along a, 1.06 along b and 1.22 along c, and its principal values are 1.06, 1.22 and 1.37. The lowest lies along b.", "The forces are those of the antiferromagnetic state that was calculated, at 0 K. Its spins or orbitals then have less symmetry than the crystal, so the fit averages the force constants over their domains, and misses the harmonic forces by 0.5%. Heat that the spins carry is left out, and so is their scattering of phonons. That scattering would lower the lattice's part, above all where the spins are disordered. In our test at 300 K, MnF₂, MnO and MnTe, and NiO and Fe₂O₃ with a U, came out at 0.7 to 1.4 times their measured conductivities, but Cr₂O₃ at 3.4 times.", "The heat capacity is 2.78 MJ/(m³ K). In displacements as large as classical thermal motion's, the cubic forces are 29% of the harmonic ones. The strongest bonds set that figure, which says little of a loosely held atom. Over all the modes, most of which carry little heat, the phonons' widths are on average 21.3% of their frequencies, and would be 8.7% without four-phonon scattering. Four-phonon collisions make 43% of the scattering of those that carry the heat.", "Half of the heat is carried by phonons below 141 cm⁻¹, and nine tenths below 418, in a spectrum that reaches 684. Half is carried by free paths of over 0.48 nm, in modes that hold 9.0% of the heat capacity. Half is carried by phonons that are faster than 2.4 km/s, and half by those that live longer than 0.21 ps. These medians follow whichever modes still carry the heat, so more scattering can raise them.", "By frequency, in steps of 100 cm⁻¹ from zero, the shares of the heat are 39, 20, 22, 9, 5 and 3%, with 2% above 600. By branch, counted from the lowest at each wavevector, the first 6 carry 7, 11, 8, 5, 5 and 6%, and the other 36 together 58%.", "These are the 8 modes with the largest shares of the heat on this mesh of 630 wavevectors, each with its number of equivalent wavevectors, its frequency, speed and lifetime, and their joint share: branch 2 at q = (0, 0, 1/7), ×2, 27 cm⁻¹, 7.2 km/s, 3.2 ps, 4.4%; branch 1 at q = (1/5, 0, −2/7), ×2, 30 cm⁻¹, 5.3 km/s, 2.3 ps, 1.3%; branch 3 at q = (2/5, 1/9, 0), ×4, 49 cm⁻¹, 4.7 km/s, 1.1 ps, 0.8%; branch 3 at q = (1/5, 1/9, 0), ×4, 41 cm⁻¹, 5.3 km/s, 0.52 ps, 0.7%; branch 1 at q = (0, 1/9, 1/7), ×4, 28 cm⁻¹, 6.5 km/s, 0.28 ps, 0.5%; branch 4 at q = (0, 1/9, 0), ×2, 38 cm⁻¹, 6.3 km/s, 0.53 ps, 0.5%; branch 1 at q = (1/5, 0, 0), ×2, 15 cm⁻¹, 1.8 km/s, 4.1 ps, 0.4%; branch 2 at q = (2/5, 1/9, 1/7), ×4, 47 cm⁻¹, 2.6 km/s, 1.6 ps, 0.4%. The modes nearest Γ also stand for the longer waves that the mesh misses, so their shares, and those of the lowest frequencies, depend on the mesh. The four-phonon rates are sampled at random, so the lifetime and share of a mode that is scattered mostly that way can be far off.", "It would be 58% higher without four-phonon scattering, the same with one isotope of each element, and 1% lower by relaxation times, which treat every collision as resisting the flow. Tunnelling between modes gives 62% of it, or 0.76 W/(m K), which is left out of the shares of the heat above. In grains of 100 nm, whose walls scatter every phonon, it is 1.21 W/(m K), or 99% as much. That includes 0.76 W/(m K) of tunnelling, which was calculated again with the walls' scattering added to the modes' widths. Of the heat in those grains, tunnelling aside, half is carried below 148 cm⁻¹ and nine tenths below 421, and the lowest three branches carry 25%. With tunnelling, the conductivity within such a grain is 1.32 W/(m K) along a, 1.06 along b and 1.22 along c. Tunnelling isn't calculated again for the mean values without four-phonon scattering and with one isotope of each element, but is held at 0.76 W/(m K).", "By the fitted force constants, the lowest optical mode at Γ is 34 cm⁻¹, with 100% of its kinetic energy on F (55% on F3 and 28% on F2); and the lowest mode of the waves that double the cell, at q = (1/2, 1/2, 0), is 12 cm⁻¹, with 100% of its kinetic energy on F (58% on F3 and 30% on F1). Under 40 cm⁻¹ the fit can be off by tens of cm⁻¹, and can hide a weak instability. A mode can be low because its atoms are heavy, so these shares needn't show which atom is held most loosely.", "At 600 K its phonons are strongly damped. Heat then also shifts their frequencies, which is left out, and can change the value by a third or more.", "Its harmonic spectrum, by frozen waves, leaves it unsettled whether any mode is imaginary. The lowest came out at 8i cm⁻¹ at q = (1/2, 1/2, 0)."]}, "run_times": {"this_property": ["Drawing of randomly displaced supercells: 2 s on 4 vCPUs (AMD EPYC).", "r²SCAN+U single point, 54 runs (spin-polarised): from 28 s (140 atoms, 1 k-point) to 3.0 min (140 atoms, 6 k-points) on 16 vCPUs (AMD EPYC), summing to 57 min.", "PBEsol+U single point, 3 runs (28 atoms, spin-polarised): from 10 s (24 k-points) to 35 s (120 k-points) on 16 vCPUs (AMD EPYC), summing to 56 s.", "PBEsol+U search for the lowest filling of the orbitals (28 atoms, 8 k-points, spin-polarised, light settings): 16 s on 4 vCPUs (AMD EPYC).", "PBEsol+U relaxation (28 atoms, 24 k-points, spin-polarised, 5 steps): 16 s on 16 vCPUs (AMD EPYC).", "PBEsol+U single point with band energies, 2 runs (28 atoms, 120 k-points, spin-polarised): 38 s (bands at 47 k-points) and 51 s (bands at 108 k-points) on 16 vCPUs (AMD EPYC).", "PBEsol+U DFPT permittivity and Born charges with their ground state (28 atoms, 48 k-points, further k-points of its own for the field's response, spin-polarised): 2.2 min on 16 vCPUs (AMD EPYC).", "phono3py and FourPhonon, phonon Boltzmann transport with three-phonon scattering and randomly sampled four-phonon processes, after a fit of force constants to given forces (14 atoms, 630 three-phonon q-points): 6.0 min on 16 vCPUs (AMD EPYC).", "Together these used 18 vCPU-hours."]}}